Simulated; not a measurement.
{"formula": "AgAlS2", "space_group": "I-42d", "property": "thermal expansion", "method": {"name": "the quasi-harmonic approximation to first order (Grüneisen's relation), by finite displacements in r²SCAN", "program": "The DFT code for the forces and stresses, with our own scripts for the phonons and their sums", "known_error": "In our test of r²SCAN on 31 insulators without moments, mostly simple and all bonded in three dimensions, the mean coefficient near 300 K was typically 9% from the measured one, and nine in ten were within 20%, while the seven whose axes were compared, all uniaxial, were typically 1 × 10⁻⁶/K off along an axis and 4 at worst, which a crystal that expands more may exceed."}, "notes": ["The phonons are frozen waves at 3 special wavevectors, in supercells of up to 32 atoms, with the crystal pulled and pushed by up to 0.8%.", "The modes and the stiffness are kept as at 0 K, so above 300 K a real crystal's coefficient usually rises further than these do.", "The full quasi-harmonic approximation, which lets the crystal soften as it swells and here, as a simplification, takes each frequency as a straight line in the strain, tends to overshoot in insulators.", "The listed modes are at the volume of 0 K, and their Grüneisen parameters are for pressure from all sides. A single mode's is less sure than a group's, above all at a low frequency.", "Left out are defects, melting and other changes of phase, and any anharmonicity beyond the modes' shift with strain.", "A mean coefficient is over the directions, and at one temperature unless a range is named. The bulk moduli are Reuss's bound. Those at 0 and 300 K are the static lattice's at those temperatures' volumes, so they have only the softening that comes from swelling. The modes are grouped by frequency, and their Grüneisen parameters are weighted by heat capacity. Those, the thermal pressures and any compliances are at the volume of 0 K with zero-point motion, and the mean coefficient is the thermal pressure over three times the modulus there.", "Wavevectors q are in the reciprocal axes of the conventional cell.", "The remaining notes are on the crystal's structure and ground state.", "r²SCAN puts Cu's and Ag's filled d levels too high, so such a compound's gap is typically 0.6 to 1.1 eV too narrow, and can close."], "values": {"mean_linear_expansion_at_300_K_1e-6_per_K": 6.7, "expansion_by_axis_at_300_K_1e-6_per_K": {"a": 12.9, "b": 12.9, "c": -5.8}, "thermal_pressure_by_axis_at_300_K_MPa_per_K": {"a": 1.6, "b": 1.6, "c": 1.1}, "compliances_at_0_K_per_TPa": {"S11 + S12": 16.2, "S13": -11.9, "S33": 29.8}, "mean_linear_expansion_by_temperature_1e-6_per_K": {"100 K": 2.6, "200 K": 5.5, "300 K": 6.7, "400 K": 7.2, "500 K": 7.5, "700 K": 7.8, "1000 K": 7.9, "1300 K": 8.0}, "mean_linear_expansion_from_300_to_1000_K_1e-6_per_K": 7.6, "fully_quasi_harmonic_expansion_at_300_K_1e-6_per_K": 6.9, "mean_gruneisen_parameter_at_300_K": 0.81, "mean_frequency_by_third_of_the_modes_cm-1": {"lowest": 67, "middle": 207, "highest": 412}, "gruneisen_parameter_by_third_of_the_modes": {"lowest": 0.1, "middle": 1.2, "highest": 1.2}, "part_of_mean_expansion_by_third_of_the_modes_1e-6_per_K": {"lowest": 0.4, "middle": 3.5, "highest": 2.8}, "thermal_pressure_at_300_K_MPa_per_K": 1.4, "zero_point_swelling_percent_of_volume": 0.53, "volume_at_300_K_Å3_per_atom": 21.42, "density_at_300_K_g_per_cm3": 3.86, "static_bulk_modulus_GPa": 70, "bulk_modulus_at_0_K_GPa": 69, "bulk_modulus_at_300_K_GPa": 68, "heat_capacity_at_constant_pressure_at_300_K_J_per_K_mol_atoms": 22.0, "specific_heat_at_300_K_J_per_g_K": 0.443, "calculated_wavevectors": [{"at": "q = (1/4, 0, 1/4)", "percent_of_zone": 25.0, "modes_as_cm-1_and_gruneisen_parameter": [[28, -1.9], [37, -1.6], [40, -1.6], [50, -0.3], [57, 1.4], [64, 1.6], [98, 1.2], [121, 1.6], [126, 1.0], [194, 0.87], [200, 1.64], [208, 1.48], [216, 0.78], [235, 1.14], [238, 1.34], [249, 0.74], [294, 1.35], [360, 1.04], [415, 1.19], [429, 1.19], [434, 1.38], [437, 1.42], [442, 1.26], [481, 1.05]]}, {"at": "q = (1/4, 0, 3/4)", "percent_of_zone": 25.0, "modes_as_cm-1_and_gruneisen_parameter": [[37, -1.6], [44, -0.7], [47, 0.1], [54, 0.6], [60, 0.6], [61, 1.2], [117, 0.5], [133, 0.3], [162, 0.7], [188, 1.17], [194, 1.23], [199, 1.62], [209, 1.6], [225, 1.2], [234, 1.28], [238, 1.06], [308, 1.32], [336, 1.19], [429, 1.16], [435, 1.42], [437, 1.42], [443, 1.09], [454, 1.08], [467, 1.07]]}, {"at": "q = (1/2, 1/4, 1/4)", "percent_of_zone": 50.0, "modes_as_cm-1_and_gruneisen_parameter": [[40, -0.9], [42, -0.9], [47, -0.1], [55, 0.5], [58, 0.9], [65, 1.1], [118, 0.3], [129, 0.3], [159, 1.1], [176, 1.28], [192, 1.58], [201, 1.58], [208, 1.44], [226, 1.42], [241, 1.11], [249, 0.83], [308, 1.23], [342, 1.08], [422, 1.2], [433, 1.33], [437, 1.38], [440, 1.24], [452, 1.18], [463, 1.1]]}]}, "measured": ["Measured: density 3.94 g/cm³ (chalcopyrite).", "Measured: volume 20.80 Å³/atom (diffraction)."], "structure": {"cell": {"a": 5.732, "c": 10.34}, "sites": [["Ag", "4a", 0, 0, 0], ["Al", "4b", 0, 0, 0.5], ["S", "8d", 0.2953, 0.25, 0.125]], "relaxed_in": "r²SCAN", "starting_structure": "a measured one from the Crystallography Open Database"}, "ground_state": {"method": "r²SCAN", "program": "dft", "energy_above_hull_meV_per_atom": 0, "magnetic_order": "none"}, "notes_on_the_results": {"notes": ["As a check, another set that samples the zone more coarsely (3 special wavevectors, in supercells of up to 32 atoms) gives a mean coefficient of 6.5 × 10⁻⁶/K and a mean Grüneisen parameter of 0.79. Along an axis the two sets' coefficients differ by up to 0.6 × 10⁻⁶/K. Both sets were chosen by the learned potentials PET-OMAD and PET-MAD, which give 1.6 and 6.0 × 10⁻⁶/K for the mean coefficient, on structures that the potentials relaxed and DFT didn't.", "In the coarser set of wavevectors, the Grüneisen parameters of the groups of modes differ by up to 0.11, and their mean frequencies by up to 1%.", "Modes with a negative Grüneisen parameter cancel 14% of what the rest adds to the mean coefficient. In the coarser set that share is 17%.", "In DFT the crystal has no imaginary mode at the wavevectors that were calculated for these numbers, near the volume that zero-point motion gives it. It is stable throughout the zone in the learned potentials PET-OMAD, PET-MAD and PET-OMat, on structures that the potentials relaxed and DFT didn't.", "A separate calculation of its harmonic spectrum, by frozen waves, found no imaginary mode at its own wavevectors."]}, "run_times": {"this_property": ["The learned potential PET-OMAD, relaxation, and quasi-harmonic phonons in supercells (8-atom unit cell): 2.0 min on 4 vCPUs (AMD EPYC).", "The learned potential PET-MAD, relaxation, and quasi-harmonic phonons in supercells (8-atom unit cell): 2.6 min on 4 vCPUs (AMD EPYC).", "The learned potential PET-OMat, relaxation, and quasi-harmonic phonons in supercells (8-atom unit cell): 1.8 min on 4 vCPUs (AMD EPYC).", "r²SCAN single point, 12 runs (8 atoms, 147 k-points): 8 to 10 s each on 4 vCPUs (AMD EPYC), summing to 1.8 min.", "r²SCAN single point, 252 runs (32 atoms): from 9 s to 29 s (both of those: 24 k-points) on 16 vCPUs, summing to 67 min.", "Together these used 18 vCPU-hours."]}}